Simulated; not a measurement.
{"material": "amorphous SiO₂/largely crystalline HfO₂ with an oxide layer of 50% Ce and 50% Po", "family": "dipole layers between amorphous silica and largely crystalline hafnia", "design": {"dopant": "Ce", "codopant": "Po", "share": 50}, "added_cations_1e14_per_cm2": {"Ce": 3.63, "Po": 3.63}, "method": "Learned potentials made this structure. NEP89 quenched the two films, and PET-MAD relaxed them, and then, with every mass set to 25 u, melted the middle of the stack at 5000 K, held it at 3200 K for 4.5 ps, cooled it to 1400 K in 9 ps and then to 100 K, and relaxed it. r²SCAN at 500 eV (PAW, Γ point, dipole correction) then relaxed it for up to 12 steps, towards 0.12 eV/Å. Atoms tagged 0 stayed where the potentials put them, and those tagged 2 moved as one body. The undoped stacks' and crystalline oxides' values were calculated beforehand in the DFT code, with the same PAW files. A threshold shift is the vacuum step of a blank, which is the same stack with a layer of HfO₂, less this stack's.", "check_against_measurements": "This method missed its check: for six elements, differences between mean shifts were 0.32 V off, where 0.25 was allowed and predicting no change gives 0.44. That supports a large change's direction, and not its size. The other quantities are unchecked. No measured shift was compared for Ce. No measured shift was compared for Po.", "limits": "There is no silicon channel, gate metal or fixed charge, and the layer was put at the interface by hand. The potentials have no explicit long-range electrostatics. PET-MAD's energies favour large dipoles more than r²SCAN's do, so it probably exaggerates differences between layers. The slab's free faces can set its gap. The melt's height is fixed by an assumed volume for each oxide, which the added thickness mostly repeats.", "note": "This is one small glass. Its step scatters from glass to glass by 0.6 to 1.2 V, depending on the layer, so only the mean of many is a prediction. A state's shares are as the DFT code divides it among the atoms, and another division would give other shares.", "zero_of_the_shifts": "The blank only adds HfO₂ to HfO₂, which should shift nothing, yet its vacuum step lies 0.26 ± 0.05 V from that of the stack with no layer, for an unknown cause. So the zero of these shifts is unsure by about that much, and those from the blank were mostly more negative than the measured ones.", "threshold_shift_of_all_cells_V": {"mean": -0.741, "standard_error": 0.06, "cells": 122, "mean_from_the_stack_with_no_layer": -0.474}, "r2SCAN": {"vacuum_step_hafnia_less_silica_eV": -1.252, "slab_gap_eV": 1.587, "highest_filled_state_shares": {"O": 0.95, "Si": 0.0, "Hf": 0.02, "Po": 0.01, "Ce": 0.02}, "lowest_empty_state_shares": {"O": 0.03, "Si": 0.0, "Hf": 0.0, "Po": 0.0, "Ce": 0.96}, "threshold_shift_V": -0.392, "largest_force_left_eV_per_angstrom": 0.056, "dopants": {"Ce": {"effective_coordination_number": 4.32, "oxygen_bond_angstrom": 2.207, "share_of_its_oxygens_on_Si": 0.44, "share_of_its_oxygens_on_Hf": 0.5}, "Po": {"effective_coordination_number": 3.81, "oxygen_bond_angstrom": 2.096, "share_of_its_oxygens_on_Si": 0.19, "share_of_its_oxygens_on_Hf": 0.81}}, "Si_O_Si_bridges": 42, "oxygens_on_one_Si": 12, "O_O_bonds": 0}, "structure_from_the_learned_potentials": {"cell_angstrom": [10.5, 10.5, 29.0], "elements": "O O O O O O Si Si Si O O O Si O Si Si Si Si O O O O O Si O O O Si O O Si O O O Si O O O Si O O Si O O O O O Si Si O Si O O O O O Si O O Si O Si O Si Si Si O O Si O O O O Hf Hf O Hf Hf O O Hf O O O Hf O O O O O O O Hf O Hf O O O O O Hf Hf O O O Hf Hf Hf O Hf O Hf O O O Hf O Hf O O O O O Hf O O O O O Hf O O Hf O Hf O O O Hf O O Hf Hf O O O O O O O O Po Po Ce O O Ce Ce O O Ce O Po O O Po O O", "tags": "110011000000110100011000011101011011011011000001000010111000010101010111122221121222212121222121212221222112111121121212212111122212111111112212111111111111111111111111", "positions_angstrom": [[9.119, 6.364, 9.945], [2.074, 2.754, 13.375], [2.245, 6.961, 5.81], [9.739, 0.756, 5.024], [0.78, 0.473, 13.391], [7.382, 10.317, 9.798], [4.377, 3.445, 6.592], [8.325, 4.834, 6.372], [2.793, 5.748, 6.739], [3.972, 4.904, 5.96], [1.731, 2.239, 8.662], [9.006, 8.667, 5.352], [4.734, 10.477, 11.973], [1.796, 7.854, 12.783], [6.05, 4.673, 8.6], [8.564, 0.701, 10.484], [5.438, 9.182, 6.428], [8.047, 7.608, 6.149], [8.058, 1.578, 6.795], [1.264, 1.517, 10.996], [3.032, 7.092, 10.55], [2.16, 9.079, 7.561], [0.265, 2.458, 6.6], [9.608, 6.411, 8.383], [4.755, 3.789, 8.152], [7.187, 3.926, 9.533], [4.194, 6.266, 12.627], [9.838, 10.308, 13.164], [3.973, 8.956, 5.753], [5.944, 7.07, 14.617], [6.451, 1.424, 6.672], [8.045, 2.09, 11.198], [2.756, 0.614, 15.05], [10.213, 9.863, 7.231], [8.604, 6.326, 11.517], [9.942, 3.765, 10.373], [1.187, 9.284, 5.153], [5.346, 5.835, 9.51], [2.259, 1.145, 13.584], [9.506, 5.06, 7.485], [7.279, 7.082, 12.076], [0.368, 7.396, 13.477], [5.422, 9.258, 8.071], [1.712, 4.614, 7.211], [3.032, 2.526, 6.478], [6.487, 8.022, 6.022], [5.645, 2.652, 5.96], [3.683, 5.986, 9.547], [9.346, 2.083, 5.934], [3.34, 6.514, 8.051], [2.411, 8.58, 6.025], [6.914, 4.845, 7.219], [10.031, 8.797, 13.797], [8.411, 7.38, 7.758], [8.718, 0.541, 14.106], [0.91, 9.912, 9.476], [0.788, 1.056, 9.546], [0.404, 7.352, 8.154], [8.251, 6.157, 5.435], [1.647, 2.975, 7.233], [6.047, 0.08, 5.869], [2.727, 6.694, 12.109], [5.942, 1.275, 8.205], [8.354, 3.617, 10.644], [10.173, 9.781, 5.61], [5.884, 10.441, 9.129], [8.738, 3.546, 5.451], [4.838, 0.112, 10.35], [0.667, 8.96, 8.175], [8.082, 4.768, 11.804], [6.063, 0.524, 12.769], [3.365, 0.618, 12.496], [9.263, 10.278, 11.642], [2.18, 4.708, 22.444], [9.178, 4.702, 22.45], [0.429, 0.567, 22.152], [0.434, 7.292, 23.545], [4.266, 0.511, 16.343], [3.604, 2.582, 16.65], [7.432, 5.817, 22.165], [5.39, 7.825, 16.635], [7.432, 0.568, 22.159], [5.683, 6.148, 23.976], [0.413, 3.288, 21.961], [3.93, 2.039, 23.545], [10.338, 6.988, 19.088], [2.179, 0.899, 23.962], [7.374, 3.489, 17.855], [5.677, 3.336, 23.93], [2.158, 9.92, 20.359], [2.189, 8.592, 23.908], [3.948, 8.541, 21.957], [0.425, 2.04, 23.544], [0.664, 10.265, 18.223], [3.939, 7.294, 23.544], [8.539, 1.825, 19.829], [9.184, 8.589, 23.922], [4.234, 6.083, 16.849], [2.185, 6.152, 23.968], [2.172, 3.338, 23.911], [5.684, 9.953, 22.44], [3.826, 9.239, 19.265], [9.18, 0.894, 23.97], [3.933, 0.568, 22.15], [5.689, 8.59, 23.92], [0.558, 8.694, 19.802], [6.382, 7.238, 20.39], [5.683, 4.703, 22.453], [2.146, 2.245, 20.091], [3.23, 5.948, 18.692], [9.349, 9.778, 20.277], [4.036, 2.409, 19.677], [5.675, 0.893, 23.968], [6.442, 9.528, 17.691], [4.113, 0.724, 18.529], [7.428, 2.04, 23.552], [1.734, 5.279, 17.542], [9.18, 9.953, 22.443], [2.351, 7.755, 19.174], [9.187, 6.146, 23.974], [3.938, 3.289, 21.964], [3.803, 9.108, 17.23], [3.936, 5.816, 22.16], [8.744, 7.026, 17.625], [8.918, 1.157, 17.084], [6.059, 5.153, 20.357], [9.125, 4.618, 20.294], [9.171, 3.337, 23.928], [7.426, 3.286, 21.967], [2.182, 9.957, 22.437], [5.349, 9.443, 15.236], [0.43, 5.814, 22.159], [7.038, 1.892, 14.081], [5.683, 9.464, 20.341], [9.027, 3.298, 16.698], [0.053, 3.036, 18.387], [6.98, 6.692, 16.949], [9.312, 8.731, 16.787], [0.33, 4.981, 19.08], [7.84, 7.576, 19.319], [0.428, 8.539, 21.959], [7.436, 7.293, 23.552], [7.388, 3.558, 19.814], [7.438, 8.538, 21.962], [2.048, 5.08, 20.19], [9.48, 5.187, 17.375], [7.982, 3.38, 15.029], [6.047, 3.251, 13.007], [2.981, 4.596, 10.0], [9.904, 6.677, 12.382], [0.344, 3.317, 15.635], [0.277, 1.528, 19.744], [6.512, 8.77, 13.589], [5.864, 5.244, 13.21], [4.268, 4.101, 18.675], [5.987, 2.038, 19.976], [1.804, 4.558, 15.16], [1.514, 3.613, 11.206], [5.84, 1.611, 15.615], [1.835, 5.347, 12.453], [7.312, 0.152, 19.093], [4.874, 8.876, 12.368], [10.292, 10.397, 16.336], [4.168, 4.497, 14.743], [0.647, 6.459, 14.754], [5.063, 3.974, 16.537], [9.658, 1.19, 9.375], [4.888, 7.373, 19.036]]}, "structure_after_r2SCAN": {"cell_angstrom": [10.5, 10.5, 29.0], "elements": "O O O O O O Si Si Si O O O Si O Si Si Si Si O O O O O Si O O O Si O O Si O O O Si O O O Si O O Si O O O O O Si Si O Si O O O O O Si O O Si O Si O Si Si Si O O Si O O O O Hf Hf O Hf Hf O O Hf O O O Hf O O O O O O O Hf O Hf O O O O O Hf Hf O O O Hf Hf Hf O Hf O Hf O O O Hf O Hf O O O O O Hf O O O O O Hf O O Hf O Hf O O O Hf O O Hf Hf O O O O O O O O Po Po Ce O O Ce Ce O O Ce O Po O O Po O O", "tags": "110011000000110100011000011101011011011011000001000010111000010101010111122221121222212121222121212221222112111121121212212111122212111111112212111111111111111111111111", "positions_angstrom": [[9.181, 6.379, 9.94], [2.22, 2.812, 13.29], [2.245, 6.961, 5.81], [9.739, 0.756, 5.024], [0.833, 0.562, 13.393], [7.377, 10.345, 9.807], [4.377, 3.445, 6.592], [8.325, 4.834, 6.372], [2.793, 5.748, 6.739], [3.972, 4.904, 5.96], [1.731, 2.239, 8.662], [9.006, 8.667, 5.352], [4.78, 10.537, 11.91], [1.844, 7.934, 12.741], [6.05, 4.673, 8.6], [8.58, 0.743, 10.436], [5.438, 9.182, 6.428], [8.047, 7.608, 6.149], [8.058, 1.578, 6.795], [1.202, 1.554, 10.995], [3.015, 7.124, 10.509], [2.16, 9.079, 7.561], [0.265, 2.458, 6.6], [9.608, 6.411, 8.383], [4.755, 3.789, 8.152], [7.193, 3.951, 9.546], [4.252, 6.412, 12.574], [9.893, 10.396, 13.078], [3.973, 8.956, 5.753], [6.084, 7.222, 14.479], [6.451, 1.424, 6.672], [8.094, 2.13, 11.195], [2.844, 0.732, 15.016], [10.213, 9.863, 7.231], [8.687, 6.364, 11.498], [9.972, 3.792, 10.323], [1.187, 9.284, 5.153], [5.361, 5.854, 9.499], [2.343, 1.209, 13.535], [9.506, 5.06, 7.485], [7.383, 7.173, 11.983], [0.416, 7.492, 13.44], [5.422, 9.258, 8.071], [1.712, 4.614, 7.211], [3.032, 2.526, 6.478], [6.487, 8.022, 6.022], [5.645, 2.652, 5.96], [3.7, 6.008, 9.541], [9.346, 2.083, 5.934], [3.34, 6.514, 8.051], [2.411, 8.58, 6.025], [6.914, 4.845, 7.219], [10.057, 8.883, 13.686], [8.411, 7.38, 7.758], [8.764, 0.66, 13.963], [0.902, 9.936, 9.465], [0.778, 1.081, 9.531], [0.404, 7.352, 8.154], [8.251, 6.157, 5.435], [1.647, 2.975, 7.233], [6.047, 0.08, 5.869], [2.768, 6.765, 12.081], [5.942, 1.275, 8.205], [8.393, 3.659, 10.62], [10.173, 9.781, 5.61], [5.883, 10.446, 9.113], [8.738, 3.546, 5.451], [4.815, 0.176, 10.295], [0.667, 8.96, 8.175], [8.161, 4.81, 11.79], [6.097, 0.637, 12.674], [3.386, 0.609, 12.441], [9.331, 10.32, 11.555], [2.492, 4.987, 22.188], [9.489, 4.981, 22.194], [0.74, 0.846, 21.896], [0.745, 7.571, 23.289], [4.457, 0.694, 16.251], [3.773, 2.752, 16.525], [7.743, 6.096, 21.909], [5.642, 8.028, 16.484], [7.743, 0.847, 21.903], [5.994, 6.427, 23.72], [0.724, 3.568, 21.705], [4.241, 2.318, 23.289], [10.665, 7.244, 18.797], [2.49, 1.178, 23.706], [7.582, 3.731, 17.613], [5.988, 3.615, 23.673], [2.439, 10.188, 20.121], [2.5, 8.871, 23.652], [4.259, 8.82, 21.701], [0.736, 2.319, 23.288], [0.969, 10.572, 18.024], [4.25, 7.573, 23.288], [8.843, 2.11, 19.588], [9.495, 8.868, 23.666], [4.577, 6.251, 16.723], [2.496, 6.431, 23.712], [2.483, 3.617, 23.655], [5.995, 10.232, 22.184], [4.135, 9.464, 19.12], [9.491, 1.173, 23.714], [4.244, 0.847, 21.894], [6.0, 8.869, 23.664], [0.866, 8.945, 19.561], [6.762, 7.514, 20.144], [5.994, 4.982, 22.197], [2.422, 2.486, 19.818], [3.557, 6.169, 18.536], [9.674, 10.074, 20.03], [4.319, 2.629, 19.579], [5.986, 1.172, 23.712], [6.638, 9.828, 17.453], [4.402, 0.933, 18.404], [7.739, 2.319, 23.296], [2.074, 5.504, 17.337], [9.49, 10.232, 22.187], [2.669, 7.958, 19.056], [9.498, 6.425, 23.718], [4.249, 3.568, 21.708], [4.021, 9.301, 17.101], [4.247, 6.095, 21.904], [9.114, 7.292, 17.323], [9.178, 1.426, 16.871], [6.369, 5.419, 20.104], [9.416, 4.895, 20.037], [9.482, 3.616, 23.672], [7.737, 3.566, 21.711], [2.493, 10.237, 22.181], [5.516, 9.615, 15.066], [0.741, 6.093, 21.903], [7.138, 2.044, 13.898], [6.028, 9.713, 20.107], [9.23, 3.533, 16.442], [0.331, 3.28, 18.15], [7.336, 7.032, 16.679], [9.636, 9.068, 16.602], [0.62, 5.212, 18.822], [8.18, 7.846, 19.03], [0.739, 8.818, 21.703], [7.747, 7.573, 23.295], [7.679, 3.823, 19.576], [7.749, 8.817, 21.706], [2.33, 5.292, 19.97], [9.761, 5.407, 17.116], [8.11, 3.557, 14.797], [6.07, 3.375, 12.869], [3.021, 4.619, 10.013], [9.989, 6.69, 12.366], [0.514, 3.409, 15.405], [0.54, 1.794, 19.534], [6.624, 8.898, 13.444], [5.949, 5.38, 13.1], [4.564, 4.281, 18.515], [6.308, 2.269, 19.736], [2.0, 4.713, 15.031], [1.544, 3.644, 11.217], [6.007, 1.798, 15.482], [1.922, 5.406, 12.489], [7.598, 0.435, 18.852], [4.99, 8.942, 12.257], [10.611, 10.729, 16.173], [4.272, 4.667, 14.65], [0.69, 6.613, 14.75], [5.255, 4.108, 16.407], [9.651, 1.232, 9.311], [5.221, 7.615, 18.831]]}, "run_times": ["melt and quench of 2 cells with the learned potential PET-MAD, 64 runs (168 atoms): 2,161 to 6,933 s each on 4 vCPUs (AMD EPYC, Intel Xeon).", "r²SCAN relaxation, 127 runs (168 atoms): 713 to 6,654 s each on 16 vCPUs (AMD EPYC, Intel Xeon).", "HSE06 single point, 4 runs (168 atoms): 959 to 1,657 s each on 16 vCPUs (AMD EPYC, Intel Xeon).", "r²SCAN relaxation, with no result as it passed its time limit: 21,604 s on 16 vCPUs (Intel Xeon)."]}